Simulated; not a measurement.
{"formula": "Ba3Mg2Bi2Sb2", "space_group": "C2/m", "property": "Mössbauer parameters", "of": {"nucleus": "121Sb"}, "method": {"name": "r²SCAN+rVV10", "program": "dft", "known_error": "In our tests its isomer shifts missed 16 measured ones by 0.5 mm/s on average, and its quadrupole couplings missed 83 measured ones of various elements, three of them Sb's, by 10% in the median."}, "notes": ["The parameters are for atoms at rest. Velocities are for the γ ray of 37.13 keV. The coupling is eQVzz, for the ground level's tabulated quadrupole moment Q of −543 mb (Stone, IAEA, INDC(NDS)-0833, 2021).", "The isomer shift is against InSb, from the density at the nucleus by a straight line that is fitted to the measured shifts of 16 sites. In our tests that line put InSb itself at +0.47 mm/s, and not at zero. How well it ranks similar crystals hasn't been tested.", "Spin–orbit coupling is left out, which can move the gradients at and beside Bi and Sb. In our tests it moved some heavy elements' by next to nothing, and Bi's in Bi₂Se₃ by over half."], "caution": "The crystal's structure or ground state is in some doubt; see the notes after the results.", "values": {"sites": {"Sb": {"isomer_shift_mm_per_s": 0.56, "quadrupole_coupling_mm_per_s": -18.3, "Vzz_1e21_V_per_m2": 41.7, "asymmetry": 0.27, "Vzz_axis": "towards a neighbouring Sb"}}}, "structure": {"cell": {"a": 18.272, "b": 4.899, "c": 7.831, "beta": 112.54}, "sites": [["Ba", "2a", 0, 0, 0], ["Ba", "4i", 0.137, 0, 0.5761], ["Mg", "4i", 0.3238, 0, 0.0257], ["Bi", "4i", 0.2077, 0, 0.2009], ["Sb", "4i", 0.489, 0, 0.3099]], "relaxed_in": "r²SCAN+rVV10", "starting_structure": "a calculated one from the Open Quantum Materials Database"}, "ground_state": {"method": "r²SCAN+rVV10", "program": "dft", "energy_above_hull_meV_per_atom": 29, "magnetic_order": "none"}, "notes_on_the_results": {"notes": ["By Löwdin's projections, Sb's valence shell holds 1.58 s and 3.87 p electrons, of which the p orbital along the axis of Vzz holds 0.97 electrons, and the two across it 1.45 each on average. These counts move charge from anions to cations, so they compare only between sites with like neighbours, and to about 0.03 electron. In our tests such counts followed large changes of a gradient, but not always those of about 10%. In a few test crystals an s electron was worth about −19 mm/s of shift, and a p electron +1.", "The remaining notes are on the crystal's structure and ground state.", "The ground state's bands, in r²SCAN+rVV10, touch or overlap only slightly, and that functional can close a real gap.", "Spin–orbit coupling takes the ground state's density of states at the Fermi level from 0.09 to 0.15 per eV per atom."]}, "run_times": {"this_property": ["r²SCAN+rVV10 single point with electric field gradients, 2 runs (9 atoms): 27 s (648 k-points) and 44 s (1,296 k-points) on 16 vCPUs (AMD EPYC).", "r²SCAN+rVV10 single point (9 atoms, 300 k-points): 18 s on 16 vCPUs (AMD EPYC).", "Together these used 24 vCPU-minutes."]}}